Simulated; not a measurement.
{"subject": "A step of wet etching: the Si–C bond of Si(OH)₃–CH₂Si(OH)₃, attacked in water by HF, with 3 further water molecules", "context": "The cluster is a free molecule that stands for one site of SiC or SiCO, with no lattice to hold it. The etchant is met in dilute HF. Clusters and etchants are crossed systematically, so this needn't be a workable etch, and one step's rate isn't a film's etch rate.", "cluster_smiles": "O[Si](O)(O)[CH2:2][Si:1](O)(O)O", "etchant_smiles": "[FH:3]", "numbered_atoms": "1 is the centre, 2 leaves it, and 3 or an atom like it attacks. Protons on N, O, S and halogens are free to move, so the names are of the starting forms.", "total_charge": 0, "method": {"search": "A learned potential (OrbMol-v2), with a correction for the solvent that we fitted to DFT, searched at random for the complexes, intermediates and saddles, with protons passing directly or by way of the other molecules. It kept only paths on which the named etchant breaks the named bond, though a water may bind the centre too, and which leave the cluster's other bonds whole. So an attack by another of the molecules, on another bond or on a capping group may be faster. Most of that search ran on a quicker network that we taught to copy the potential, which then refined the lowest. All structures are closed shells, so no path by way of radicals, or of the solid's own electrons and holes, was searched.", "structures_and_vibrations": "B3LYP-D4 in PySCF, in a C-PCM continuum of water with SMD's radii (but at least 2 Å for metals), then converged the lowest candidates, followed each saddle downhill to both its ends by relaxations in short steps, and gave the vibrations, by differences of its forces. Its basis is def2-SVP on H to F, and def2-TZVP on heavier atoms without the main groups' f functions, with diffuse functions on N, chalcogens and halogens. Every structure, vibration and energy here is from DFT or beyond. ", "energies": "Final energies are single points by PySCF, in the def2-TZVPD basis with density fitting, in SMD's continuum of water at 25 °C, with SMD18's radii for Br and I and at least 2 Å for each metal. Elements past Kr have def2's scalar-relativistic core potentials, and there is no other relativity, no spin–orbit coupling and no counterpoise correction. The second continuum is C-PCM, with 1.2 times the van der Waals radii (1.32 Å for H, and at least 2.4 Å for metals) and no surface tensions. The values in a vacuum are on the same structures. There most ions with two or more negative charges don't bind their last electrons, which only the basis holds in. CCSD(T) is a composite estimate of its basis limit in a vacuum, with ωB97M-V's solvation energy added: Hartree–Fock in quadruple zeta, MP2's correlation extrapolated from triple and quadruple zeta (both by PySCF), and Psi4's DLPNO-CCSD(T) less its local MP2 in triple zeta, with its normal cut-offs, but for a tight one on pairs and looser ones on triples. The bases are jun-cc-pV(n+d)Z for H, B to F and Al to Cl, cc-pwCVnZ for the d block, and aug-cc-pwCVnZ less its highest diffuse shell for the heavier p block, with core potentials from Cu on. The d block's outer cores and the heavier p block's d shells are correlated, and other cores are frozen. On 14 small reactions of ours, the local approximation was 0.014 eV (0.6% of their mean size) from canonical CCSD(T) on average, and at most 0.04 eV (3%), and bound every complex a little too weakly.", "charges_and_bond_orders": "Charges, Wiberg's bond orders (both in intrinsic atomic orbitals) and frontier levels are ωB97M-V's in SMD. Atoms are numbered by their lines in that point's own structure, and angles are in degrees.", "free_energies": "A free energy adds to each method's energy the zero-point and thermal terms of a rigid rotor and harmonic oscillator, with Grimme's free-rotor entropy for soft modes, at 1 mol/L. Each state is the lowest arrangement that was found for it, with no symmetry number or entropy of conformers, so values are for one bond. Changes of conformer and of hydrogen bonds, the moves of protons away from an intermediate's centre or within the reactants' and products' complexes, and a metal's uptake of water are all taken to be fast.", "barriers_and_rates": "The barrier is the largest rise in free energy along the path, from the separate reactants, their complex, or any intermediate that is reached before that rise's top. B3LYP-D4, with estimated thermal terms, judges which minima off the path are so reached. But where such a minimum seemed deep enough to raise the barrier, and its way in lay within about 30 kJ/mol of that top, ωB97M-V at 25 °C settles it for all methods. Every method's barrier is along the path that is lowest by ωB97M-V, which needn't be its own lowest. Rates are Eyring's, with no tunnelling or recrossing. The continuum is that of pure water at 25 °C at every temperature, which is a rough stand-in for a hot or concentrated bath, and its own entropy is counted in the energy. Bringing molecules together costs a gas's entropy here, so a barrier from the separate reactants probably grows too fast with temperature, by roughly 15 kJ/mol in 100 K, and these rates give no reliable activation energy."}, "known_errors": "These calculations missed their check against measurements, in every method. On 31 measured rates of molecules in water, ωB97M-V's barriers are 13 kJ/mol (17%) off on average, which is over a hundredfold in rate. It orders 49 of 53 clearly different pairs of molecules' rates rightly, but its differences are about as far off as the measured ones are large. Against 19 etch rates of Si, Ge and their compounds, each taken as one site's barrier, it's 27 kJ/mol (30%) off, and orders only 16 of 21 clear pairs rightly, so it doesn't predict selectivities. Its 22 activation energies are 30 kJ/mol (51%) too low on average. No molecule tested an oxidation, fluoride's attack on Si, or any bond of Si or Ge but Si–O, and nothing tested HfO₂, ZrO₂, a low-k film or any III–V compound but AlN. In our own tests, three new searches in place of the one, with an earlier and less thorough way of following them up, moved 102 barriers by 4 kJ/mol (6%) on average, 13 of them by over 10, and by at most 26. Converging and vibrating the structures again in a triple-zeta basis on every atom moved 21 smaller cases' barriers by 1.2 kJ/mol (1.4%) on average, and by at most 4. The forces leave out the grid's response. Adding it, on a finer grid, moved 34 structures' free energies by 0.3 kJ/mol on average (0.4% of a typical barrier), and by at most 3.", "separate_reactants": {"about": "The zero of every level is the cluster alone at 1 mol/L, and the etchant together with its waters at 1 mol/L, each in the continuum.", "cluster": {"centre": "Si6", "centre's_charge": 1.86, "centre's_neighbours": [{"atoms": "Si6–C5", "group": "CH₂(Si), which leaves", "length_ang": 1.85, "bond_order": 0.76, "charge": -1.21}, {"atoms": "Si6–O7", "group": "OH", "length_ang": 1.653, "bond_order": 0.73, "charge": -0.91, "hydrogen_bonds_accepted": 1, "angle_from_the_leaving_atom": 104}, {"atoms": "Si6–O8", "group": "OH", "length_ang": 1.646, "bond_order": 0.75, "charge": -0.92, "hydrogen_bonds_accepted": 0, "angle_from_the_leaving_atom": 112}, {"atoms": "Si6–O9", "group": "OH", "length_ang": 1.643, "bond_order": 0.76, "charge": -0.91, "hydrogen_bonds_accepted": 0, "angle_from_the_leaving_atom": 116}], "highest_filled_eV": -10.774, "lowest_empty_eV": 0.57, "imaginary_modes_counted_as_real_per_cm": ["9i"]}, "etchant_with_its_waters": {"molecules": "HF + 3 H₂O", "highest_filled_eV": -11.694}}, "mechanism": "associative: the centre takes a new group, and the bond breaks afterwards", "lowest_path_found": [{"point": "the reactants' complex", "molecules": "Si₂CH₈O₆ + F⁻ + H₃O⁺ + 2 H₂O", "free_energy_at_25_C_kJ_per_mol": {"ωB97M-V": 23.8, "PBE0-D3(BJ)": 14.0, "r²SCAN-D4": 9.8, "LC-ωPBE-D3(BJ)": 22.2}, "energy_without_thermal_terms_by_ωB97M-V_kJ_per_mol": -49.9, "centre": "Si6", "centre's_charge": 1.85, "centre's_neighbours": [{"atoms": "Si6–C5", "group": "CH₂(Si), which leaves", "length_ang": 1.85, "bond_order": 0.76, "charge": -1.21}, {"atoms": "Si6–O7", "group": "OH", "length_ang": 1.664, "bond_order": 0.69, "charge": -0.89, "hydrogen_bonds_accepted": 1, "angle_from_the_leaving_atom": 110}, {"atoms": "Si6–O8", "group": "OH", "length_ang": 1.636, "bond_order": 0.78, "charge": -0.94, "hydrogen_bonds_accepted": 0, "angle_from_the_leaving_atom": 114}, {"atoms": "Si6–O9", "group": "OH", "length_ang": 1.644, "bond_order": 0.77, "charge": -0.91, "hydrogen_bonds_accepted": 0, "angle_from_the_leaving_atom": 107}]}, {"point": "saddle 1", "what": "Between the two ends of its descents, Si6–F10 forms and H28 moves from F10 to O13.", "unstable_mode_per_cm": "166i", "that_mode_mostly_changes": ["Si6–F10", "F10–H28"], "free_energy_at_25_C_kJ_per_mol": {"ωB97M-V": 70.5, "PBE0-D3(BJ)": 70.9, "r²SCAN-D4": 62.8, "LC-ωPBE-D3(BJ)": 75.4, "ωB97M-V in C-PCM": 80.0}, "energy_without_thermal_terms_by_ωB97M-V_kJ_per_mol": -2.1, "centre": "Si6", "centre's_charge": 1.82, "centre's_neighbours": [{"atoms": "Si6–C5", "group": "CH₂(Si), which leaves", "length_ang": 1.868, "bond_order": 0.75, "charge": -1.19}, {"atoms": "Si6–O7", "group": "OH", "length_ang": 1.691, "bond_order": 0.67, "charge": -0.87, "hydrogen_bonds_accepted": 1, "angle_from_the_leaving_atom": 118}, {"atoms": "Si6–O8", "group": "OH", "length_ang": 1.666, "bond_order": 0.74, "charge": -0.92, "hydrogen_bonds_accepted": 0, "angle_from_the_leaving_atom": 121}, {"atoms": "Si6–O9", "group": "OH", "length_ang": 1.704, "bond_order": 0.65, "charge": -0.95, "hydrogen_bonds_accepted": 0, "angle_from_the_leaving_atom": 98}, {"atoms": "Si6–F10", "group": "F", "length_ang": 2.117, "bond_order": 0.24, "charge": -0.63, "hydrogen_bonds_accepted": 1, "angle_from_the_leaving_atom": 86}], "other_changing_bonds": [{"atoms": "F10–H28", "length_ang": 1.324, "bond_order": 0.26}, {"atoms": "O13–H28", "length_ang": 1.074, "bond_order": 0.57}]}, {"point": "intermediate 1", "what": "an adduct", "molecules": "Si₂CH₈O₆F⁻ + H₃O⁺ + 2 H₂O", "free_energy_at_25_C_kJ_per_mol": {"ωB97M-V": 60.0, "PBE0-D3(BJ)": 56.4, "r²SCAN-D4": 49.3, "LC-ωPBE-D3(BJ)": 61.3, "ωB97M-V in C-PCM": 67.7}, "energy_without_thermal_terms_by_ωB97M-V_kJ_per_mol": -18.1, "centre": "Si6", "centre's_charge": 1.83, "centre's_neighbours": [{"atoms": "Si6–C5", "group": "CH₂(Si), which leaves", "length_ang": 1.894, "bond_order": 0.71, "charge": -1.19}, {"atoms": "Si6–O7", "group": "OH", "length_ang": 1.685, "bond_order": 0.71, "charge": -0.92, "hydrogen_bonds_accepted": 0, "angle_from_the_leaving_atom": 119}, {"atoms": "Si6–O8", "group": "OH", "length_ang": 1.783, "bond_order": 0.54, "charge": -0.92, "hydrogen_bonds_accepted": 1, "angle_from_the_leaving_atom": 95}, {"atoms": "Si6–O9", "group": "OH", "length_ang": 1.699, "bond_order": 0.66, "charge": -0.87, "hydrogen_bonds_accepted": 1, "angle_from_the_leaving_atom": 119}, {"atoms": "Si6–F10", "group": "F", "length_ang": 1.79, "bond_order": 0.42, "charge": -0.63, "hydrogen_bonds_accepted": 1, "angle_from_the_leaving_atom": 92}]}, {"point": "saddle 2", "what": "Between the two ends of its descents, Si6–C5 breaks, H21 moves from O9 to C5, H22 moves from O13 to O9 and H27 moves from O12 to O13.", "unstable_mode_per_cm": "218i", "that_mode_mostly_changes": ["C5–H21", "C5–Si6"], "free_energy_at_25_C_kJ_per_mol": {"ωB97M-V": 147.8, "PBE0-D3(BJ)": 141.7, "r²SCAN-D4": 134.1, "LC-ωPBE-D3(BJ)": 160.5, "ωB97M-V in C-PCM": 149.6}, "energy_without_thermal_terms_by_ωB97M-V_kJ_per_mol": 80.8, "centre": "Si6", "centre's_charge": 1.96, "centre's_neighbours": [{"atoms": "Si6–C5", "group": "CH₂(Si), which leaves", "length_ang": 2.873, "bond_order": 0.14, "charge": -1.28}, {"atoms": "Si6–O7", "group": "OH", "length_ang": 1.639, "bond_order": 0.75, "charge": -0.91, "hydrogen_bonds_accepted": 0, "angle_from_the_leaving_atom": 82}, {"atoms": "Si6–O8", "group": "OH", "length_ang": 1.635, "bond_order": 0.75, "charge": -0.9, "hydrogen_bonds_accepted": 1, "angle_from_the_leaving_atom": 87}, {"atoms": "Si6–O9", "group": "OH", "length_ang": 1.649, "bond_order": 0.72, "charge": -0.9, "hydrogen_bonds_accepted": 1, "angle_from_the_leaving_atom": 72}, {"atoms": "Si6–F10", "group": "F", "length_ang": 1.627, "bond_order": 0.59, "charge": -0.61, "hydrogen_bonds_accepted": 0, "angle_from_the_leaving_atom": 171}], "other_changing_bonds": [{"atoms": "C5–H21", "length_ang": 1.988, "bond_order": 0.08}, {"atoms": "O12–H27", "length_ang": 1.032, "bond_order": 0.64}, {"atoms": "O13–H27", "length_ang": 1.521, "bond_order": 0.2}]}, {"point": "the products' complex", "molecules": "SiCH₆O₃ + SiH₃O₃F + 3 H₂O", "free_energy_at_25_C_kJ_per_mol": {"ωB97M-V": -87.5, "PBE0-D3(BJ)": -84.6, "r²SCAN-D4": -95.2, "LC-ωPBE-D3(BJ)": -76.8, "ωB97M-V in C-PCM": -92.0}, "energy_without_thermal_terms_by_ωB97M-V_kJ_per_mol": -158.0, "centre": "Si6", "centre's_charge": 2.0, "centre's_neighbours": [{"atoms": "Si6–C5", "group": "CH₃(Si), which leaves", "length_ang": 4.596, "bond_order": 0, "charge": -0.93}, {"atoms": "Si6–O7", "group": "OH", "length_ang": 1.63, "bond_order": 0.76, "charge": -0.93, "hydrogen_bonds_accepted": 0}, {"atoms": "Si6–O8", "group": "OH", "length_ang": 1.623, "bond_order": 0.78, "charge": -0.94, "hydrogen_bonds_accepted": 0}, {"atoms": "Si6–O9", "group": "OH", "length_ang": 1.626, "bond_order": 0.77, "charge": -0.94, "hydrogen_bonds_accepted": 0}, {"atoms": "Si6–F10", "group": "F", "length_ang": 1.604, "bond_order": 0.62, "charge": -0.59, "hydrogen_bonds_accepted": 0}]}], "barrier": {"at_25_C_kJ_per_mol": {"ωB97M-V": 147.8, "PBE0-D3(BJ)": 141.7, "r²SCAN-D4": 134.1, "LC-ωPBE-D3(BJ)": 160.5, "ωB97M-V in C-PCM": 149.6}, "range_over_the_methods_kJ_per_mol": 26.4, "that_range_as_percent_of_ωB97M-V's_barrier": 18, "by_ωB97M-V_it_runs": "from the separate reactants to saddle 2", "its_parts_by_ωB97M-V_kJ_per_mol": {"energy_in_a_vacuum": 68.7, "the_continuum": 12.1, "zero_point_energy": 9.2, "thermal_enthalpy": -3.9, "minus_T_times_entropy": 61.6}, "the_same_rise_by_the_structures'_B3LYP-D4_kJ_per_mol": 146.5}, "rates": [{"celsius": 25, "barrier_by_ωB97M-V_kJ_per_mol": 147.8, "log10_of_the_rate_per_second_with_1_mol_per_L_of_etchant": {"ωB97M-V": -13.1, "PBE0-D3(BJ)": -12.0, "r²SCAN-D4": -10.7, "LC-ωPBE-D3(BJ)": -15.3, "ωB97M-V in C-PCM": -13.4}, "log10_of_the_dilute_rate_constant_from_the_separate_reactants_by_ωB97M-V_L_per_mol_s": -13.1}, {"celsius": 80, "barrier_by_ωB97M-V_kJ_per_mol": 159.4, "log10_of_the_rate_per_second_with_1_mol_per_L_of_etchant": {"ωB97M-V": -10.7, "PBE0-D3(BJ)": -9.8, "r²SCAN-D4": -8.7, "LC-ωPBE-D3(BJ)": -12.6, "ωB97M-V in C-PCM": -11.0}}], "net_reaction": {"about": "That bond's reaction with the neutral reagent, between separate molecules in the continuum with no explicit water, each at 1 mol/L but for water, which is pure. Against eight measured equilibria, ωB97M-V's net reactions are 28 kJ/mol (109%) too favourable for the four in which HF replaces a borate's OH, and 6 (47%) off on average for the rest. Against the NBS tables (Wagman et al., J. Phys. Chem. Ref. Data 11, Suppl. 2, 1982), ωB97M-V in SMD hydrates a lone HF 14 kJ/mol (43%) too weakly, and a water 4 kJ/mol (16%) too strongly, which by itself makes the side with HF too high.", "smiles": "F + O[Si](O)(O)C[Si](O)(O)O >> C[Si](O)(O)O + O[Si](O)(O)F", "free_energy_at_25_C_kJ_per_mol": {"ωB97M-V": -126.7, "PBE0-D3(BJ)": -119.6, "r²SCAN-D4": -132.6, "LC-ωPBE-D3(BJ)": -119.7, "CCSD(T)": -129.5, "ωB97M-V in C-PCM": -127.6}, "energy_without_thermal_terms_by_ωB97M-V_kJ_per_mol": -113.6}, "other_saddles_or_held_points": {"about": "These are the structures' own B3LYP-D4 energies, with no thermal terms, above the reactants' complex. None is on the paths above.", "list": [{"between": ["the reactants' complex", "an adduct"], "is_a_saddle": true, "energy_kJ_per_mol": 76.4, "changing_bonds_ang": ["Si–O 2.31"]}]}, "starts_in_the_search": 8457, "series": ["Si(OH)₃ bound to a bridging C, in which what changes is the group that leaves", "Si(OH)₃–CH₂Si(OH)₃ with each etchant"], "structures_ang": {"the separate cluster": ["O -1.604 1.434 -2.209", "Si -0.582 0.486 -1.341", "O -1.044 -1.072 -1.614", "O 0.937 0.797 -1.904", "C -0.642 0.689 0.497", "Si 0.423 -0.530 1.393", "O 1.918 -0.326 0.718", "O -0.129 -2.071 1.217", "O 0.475 -0.386 3.029", "H -1.413 2.381 -2.287", "H -1.070 -1.414 -2.521", "H 1.656 0.492 -1.321", "H -1.683 0.580 0.847", "H -0.311 1.711 0.750", "H 2.656 -0.885 1.008", "H -0.440 -2.306 0.327", "H 0.852 0.420 3.411"], "the reactants' complex": ["O -1.402 3.197 -0.086", "Si -0.936 1.615 -0.141", "O -2.298 0.749 -0.406", "O -0.362 1.304 1.375", "C 0.389 1.330 -1.411", "Si 0.999 -0.386 -1.737", "O 1.389 -1.147 -0.309", "O -0.087 -1.358 -2.482", "O 2.311 -0.260 -2.719", "F -2.128 -1.827 -0.890", "O -0.621 -2.427 0.884", "O 2.261 0.583 1.614", "O -1.222 -0.841 2.815", "H -1.862 3.564 -0.856", "H -2.260 -0.228 -0.580", "H 0.606 1.142 1.494", "H 1.258 1.945 -1.111", "H 0.033 1.746 -2.371", "H 1.820 -0.594 0.390", "H -0.907 -1.594 -1.977", "H 2.738 -1.072 -3.033", "H -1.347 -2.221 0.123", "H 0.221 -2.024 0.515", "H -0.881 -1.847 1.691", "H 2.953 1.220 1.372", "H 2.523 0.234 2.482", "H -1.014 0.013 2.359", "H -2.174 -0.815 2.997"], "saddle 1": ["O -1.013 -2.439 1.080", "Si -0.238 -1.064 1.561", "O 1.313 -1.044 1.001", "O 0.042 -1.071 3.189", "C -1.275 0.368 1.037", "Si -1.878 0.486 -0.727", "O -1.008 -0.330 -1.925", "O -2.763 1.804 -1.233", "O -3.192 -0.589 -0.591", "F -0.309 1.881 -1.004", "O 2.773 1.246 1.348", "O 1.598 -0.922 -1.707", "O 2.065 1.575 -1.118", "H -0.614 -3.293 1.306", "H 1.463 -1.122 0.028", "H -0.721 -0.986 3.780", "H -2.182 0.326 1.667", "H -0.728 1.279 1.321", "H -1.461 -1.141 -2.203", "H -2.206 2.571 -1.431", "H -3.824 -0.569 -1.324", "H 2.104 0.628 -1.453", "H 2.334 0.362 1.393", "H 3.717 1.080 1.494", "H 0.639 -0.762 -1.919", "H 1.941 -1.554 -2.355", "H 2.415 1.531 -0.160", "H 1.008 1.748 -1.053"], "intermediate 1": ["O 2.887 -0.248 -1.016", "Si 1.444 0.278 -1.593", "O 1.029 1.756 -0.929", "O 1.726 0.523 -3.202", "C 0.107 -0.913 -1.175", "Si 0.138 -1.633 0.577", "O -0.371 -3.223 0.804", "O 1.833 -2.179 0.490", "O 0.566 -0.617 1.869", "F -1.543 -1.105 0.893", "O -0.514 1.662 2.674", "O -1.117 2.481 0.360", "O -2.969 0.821 -0.213", "H 2.731 -1.012 -0.393", "H 1.605 2.519 -1.094", "H 1.045 0.979 -3.720", "H 0.266 -1.773 -1.851", "H -0.871 -0.481 -1.436", "H -1.330 -3.306 0.908", "H 1.944 -3.040 0.065", "H 1.500 -0.693 2.114", "H -1.889 1.867 0.059", "H -1.292 1.482 3.226", "H -0.138 0.767 2.431", "H -0.302 2.213 -0.176", "H -0.906 2.198 1.342", "H -3.073 0.655 -1.163", "H -2.506 0.024 0.145"], "saddle 2": ["O -3.234 -1.701 1.088", "Si -1.916 -0.964 0.369", "O -0.904 -2.199 -0.158", "O -1.207 -0.288 1.743", "C -1.999 0.188 -0.973", "Si 0.654 0.609 -1.992", "O -0.143 0.603 -3.424", "O 1.041 -0.858 -1.383", "O 0.302 1.837 -0.948", "F 2.127 1.083 -2.495", "O 2.706 -1.289 0.728", "O 1.288 0.214 2.233", "O 1.773 2.502 1.221", "H -3.927 -2.022 0.492", "H -0.739 -2.959 0.420", "H -1.629 -0.489 2.593", "H -2.371 -0.274 -1.903", "H -2.589 1.095 -0.754", "H -1.094 0.430 -3.340", "H 2.245 -1.132 -0.133", "H -0.616 1.581 -0.661", "H 1.249 2.383 0.387", "H 1.376 3.259 1.679", "H 3.607 -0.949 0.612", "H 1.880 -0.412 1.666", "H 0.328 -1.424 -0.983", "H 1.477 1.171 1.895", "H 0.315 0.005 2.021"], "the products' complex": ["O -2.601 0.318 0.012", "Si -1.140 0.958 -0.359", "O -0.386 0.079 -1.551", "O -0.150 0.949 0.975", "C -1.329 2.681 -0.967", "Si 2.923 0.936 -0.900", "O 2.035 1.183 -2.244", "O 3.196 -0.636 -0.603", "O 2.374 1.757 0.392", "F 4.361 1.576 -1.212", "O -0.046 -1.587 1.954", "O 0.928 -2.093 -0.530", "O -2.747 -1.893 1.651", "H -2.673 -0.488 0.578", "H -0.027 -0.808 -1.299", "H -0.048 0.083 1.448", "H -1.947 2.705 -1.878", "H -1.812 3.313 -0.205", "H 1.112 0.837 -2.198", "H 0.342 -1.861 2.798", "H -0.346 3.115 -1.206", "H -3.334 -1.765 2.415", "H 1.465 1.521 0.712", "H -1.006 -1.815 1.994", "H 0.881 -3.013 -0.832", "H 2.417 -1.253 -0.586", "H -3.054 -2.713 1.231", "H 0.614 -2.085 0.409"]}, "run_times": ["search by a learned potential (OrbMol-v2) plus a model of solvation (28 atoms): 831 s on 32 vCPUs (AMD EPYC).", "convergence of saddles, with the descents to their ends, by B3LYP-D4 in C-PCM water, in PySCF, 5 runs (28 atoms): 97 to 917 s each on 8 vCPUs (AMD EPYC, Intel Xeon).", "relaxation of the lowest candidates by B3LYP-D4 in C-PCM water, in PySCF, 4 runs (17 to 28 atoms): 227 to 464 s each on 8 vCPUs (AMD EPYC, Intel Xeon).", "vibrations by B3LYP-D4 in C-PCM water, in PySCF, 5 runs (28 atoms): 423 to 692 s each on 32 vCPUs (AMD EPYC, Intel Xeon).", "search by a learned potential (OrbMol-v2) plus a model of solvation, 3 runs (11 to 17 atoms): 84 to 238 s each on 16 vCPUs (AMD EPYC).", "vibrations by B3LYP-D4 in C-PCM water, in PySCF (17 atoms): 215 s on 16 vCPUs (AMD EPYC).", "relaxation of the lowest candidates by B3LYP-D4 in C-PCM water, in PySCF, 4 runs (2 to 11 atoms): 12 to 117 s each on 4 vCPUs (AMD EPYC).", "vibrations by B3LYP-D4 in C-PCM water, in PySCF, 4 runs (2 to 11 atoms): 7 to 157 s each on 4 vCPUs (AMD EPYC).", "search by a learned potential (OrbMol-v2) plus a model of solvation, 2 runs (2 to 8 atoms): 11 to 142 s each on 4 vCPUs (AMD EPYC).", "def2-TZVPD single points in PySCF, in four functionals in SMD water, and in ωB97M-V also in C-PCM and a vacuum, 5 runs (28 atoms): 575 to 775 s each on 8 vCPUs (AMD EPYC, Intel Xeon).", "def2-TZVPD single points in PySCF, in four functionals in SMD water, and in ωB97M-V also in C-PCM and a vacuum, 5 runs (2 to 17 atoms): 11 to 321 s each on 4 vCPUs (AMD EPYC)."]}